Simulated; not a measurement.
{"formula": "PtAs", "space_group": "P-3m1", "property": "Bader charges", "method": {"name": "r²SCAN, with Bader's analysis of the density", "program": "our DFT code", "known_error": "In our tests on over 100 crystals, our DFT code's and VASP's mean charges of an element differed by 0.01 e in the median, and by about 0.3 e at most, in perchlorates, where our DFT code's match a calculation with all the electrons."}, "notes": ["A Bader charge is not an oxidation state: in a salt it's usually smaller, and in an alloy it also counts how the atoms share the space.", "Our own script averages the atoms' charges, and gives any maximum of the density on a bond between two like atoms of a non-metal or metalloid to those atoms.", "Electrons between the atoms, as in an electride, count as an atom's unless the density has a maximum there.", "The values leave out spin–orbit coupling."], "values": {"mean_charges_e": {"Pt": -0.34, "As": 0.34}, "mean_basin_volumes_Å3": {"Pt": 20.1, "As": 18.7}}, "structure": {"cell": {"a": 3.837, "c": 6.083}, "sites": [["Pt", "2d", "1/3", "2/3", 0.1365], ["As", "2c", 0, 0, 0.2938]], "relaxed_in": "r²SCAN", "starting_structure": "a calculated one from the Alexandria database"}, "ground_state": {"method": "r²SCAN", "program": "our DFT code", "energy_above_hull_meV_per_atom": 54, "magnetic_order": "none"}, "run_times": {"this_property": ["Our DFT code, r²SCAN single point with Bader charges (4 atoms, 3,179 k-points): 19 s on 4 vCPUs (AMD EPYC)."]}}